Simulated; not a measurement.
{"formula": "Sc5Au2", "space_group": "Ibam", "property": "plasma frequency and Fermi velocity", "method": {"name": "r²SCAN", "program": "The DFT code and BoltzTraP2 26.3.1", "known_error": "In our tests on 28 metals, its plasma frequencies missed the measured ones by 13% in the median and were mostly too high, most of all in the magnets Fe and FeSn, at 1.7 and 2.6 times the measured."}, "notes": ["BoltzTraP2 interpolated the bands from 2226 irreducible k-points. The sums over the Fermi surface are at 300 K, without spin–orbit coupling. The plasma frequency is Drude's, unscreened. All electrons are taken to have one mean free path λ, which isn't calculated. Correlations that make electrons heavier are left out.", "These are the figures of the magnetic order that is given, and can change much with that order."], "caution": "The crystal's structure or ground state is in some doubt; see the notes after the results.", "values": {"plasma_frequency_eV": 1.12, "rms_fermi_velocity_1e5_m_per_s": 1.61, "resistivity_times_mean_free_path_1e-16_ohm_m2": 69.4, "lowest_plasma_frequency_eV": 0.87, "highest_plasma_frequency_eV": 1.42, "resistivity_times_mean_free_path_along_best_axis_1e-16_ohm_m2": 46.3, "resistivity_times_mean_free_path_along_worst_axis_1e-16_ohm_m2": 107, "spin_polarisation_of_current_percent": 50}, "structure": {"cell": {"a": 6.668, "b": 14.41, "c": 6.327}, "sites": [["Sc", "4a", 0, 0, 0.25], ["Sc", "8g", 0, 0.2289, 0.25], ["Sc", "8j", 0.1447, 0.4122, 0], ["Au", "8j", 0.2515, 0.6181, 0]], "relaxed_in": "r²SCAN", "starting_structure": "a calculated one from the Alexandria database"}, "ground_state": {"method": "r²SCAN", "program": "dft", "energy_above_hull_meV_per_atom": 75, "magnetic_order": "ferromagnetic", "kind_of_order_is_decided_in_this_method": false}, "notes_on_the_results": {"notes": ["The plasma frequency is 1.42 eV along c, 1.00 along a and 0.87 along b, with a root mean square of 1.12.", "The resistivity times λ is 46.3 × 10⁻¹⁶ Ω m² along c, 81.9 along a and 107 along b, with a harmonic mean of 69.4.", "The mean plasma frequency is 0.97 eV for the majority spin and 0.56 eV for the minority spin, which add in squares. In these sums the two spins have 0.36 and 0.05 states per eV and atom, with root-mean-square velocities of 1.49 and 2.33 × 10⁵ m/s. With one relaxation time, the current's spin polarisation is 50%, in favour of the majority spin.", "The remaining notes are on the crystal's structure and ground state.", "The magnetic order is undecided, since the lowest states are too close to rank with confidence. DFT often gives a metal weak moments that the real one lacks, so this one's may not be real."]}, "run_times": {"this_property": ["r²SCAN single point with band energies, 11 runs (14 atoms, 320 k-points, spin-polarised): from 24 s (bands at 54 k-points) to 5.7 min (bands at 320 k-points) on 16 vCPUs, summing to 27 min.", "BoltzTraP2, band interpolation and Boltzmann transport, 5 runs (14 atoms, 21 bands): from 5 s (54 irreducible k-points) to 35 s (2,226 irreducible k-points) on 4 vCPUs (AMD EPYC), summing to 60 s.", "Together these used 7.2 vCPU-hours."]}}